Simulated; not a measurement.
{"formula": "NaCa2TcN4", "space_group": "Pmn2_1", "property": "band gap", "method": {"name": "HSE06, without phonons or spin–orbit coupling, but for the values that name the coupling", "program": "dft", "known_error": "In our tests on 150 semiconductors to which it gave 1 to 4 eV, HSE06 missed the measured gap by 0.3 eV on average, and was up to about 1 eV too narrow in ionic ones."}, "notes": ["Coordinates of k are in the reciprocal axes of the conventional cell."], "values": {"band_gap_eV": 3.2, "gap_type": "indirect", "valence_top_at": "zone-boundary point k = (0.5, 0, 0.5)", "conduction_bottom_at": "zone-boundary point k = (0.5, 0.5, 0.5)", "least_direct_gap_eV": 3.29, "least_direct_gap_at": "zone-boundary point k = (0.5, 0.5, 0.5)", "band_gap_with_spin_orbit_eV": 3.18}, "structure": {"cell": {"a": 7.977, "b": 6.236, "c": 5.169}, "sites": [["Na", "2a", 0, 0.1735, 0], ["Ca", "4b", 0.2432, 0.3088, 0.5002], ["Tc", "2a", 0, 0.8213, 0.4477], ["N", "2a", 0, 0.1021, 0.5374], ["N", "2a", 0, 0.8171, 0.1053], ["N", "4b", 0.1951, 0.6852, 0.5352]], "relaxed_in": "r²SCAN", "starting_structure": "a calculated one from the Alexandria database"}, "ground_state": {"method": "r²SCAN", "program": "dft", "energy_above_hull_meV_per_atom": 0, "band_gap_eV": 2.5, "magnetic_order": "none"}, "notes_on_the_results": {"notes": ["The gap with spin–orbit coupling is HSE06's, less the 0.02 eV that the coupling takes from the gap in r²SCAN on this structure."]}, "run_times": {"this_property": ["HSE06 single point with band energies (16 atoms, 54 k-points, bands at 7 k-points): 17 s on 16 vCPUs (AMD EPYC).", "r²SCAN+SOC single point with band energies (16 atoms, 36 k-points, with a search for the band edges over many further k-points): 96 s on 16 vCPUs (Intel Xeon).", "Together these used 30 vCPU-minutes.", "Of these, the runs added for a study of the band edges with spin–orbit coupling (methods run: r²SCAN+SOC) used 26 vCPU-minutes.", "A calculation may also rest on runs that weren't added for it."]}}